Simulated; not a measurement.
{"material": "amorphous P₀.₇Hf₀.₃O₂.₃₅ on 4H-SiC", "family": "amorphous insulators on GaN and silicon carbide", "design": {"channel": "4H-SiC", "host": "P", "guest": "Hf", "share": 0.3, "nitrogen": 0}, "what": "one periodic stack of amorphous P₀.₇Hf₀.₃O₂.₃₅ and 4H-SiC(0001), with two interfaces", "formula": "Hf9C120H24O80P20Si120", "method": "Quenched from the melt with the learned potential PET-MAD, and partly relaxed in r²SCAN with the channel's inner planes held. The barriers use this stack's line-up, HSE06 edges for the channel, and dielectric-dependent PBE0 edges for the vibrating glass. The channel is two mirrored halves, whose backs are capped with hydrogen and face each other across a gap.", "check_against_measurements": {"summary": "Barriers for holes were compared with 18 photoemission values from three groups, mostly of simple oxides on GaN. A change of insulator within one group's values was 0.63 eV off, against 1.03 eV for predicting no change, but among the metal oxides alone it was hardly better than predicting no change. Barriers for electrons failed the same check (1.6 eV off, no better than no change), and oxynitrides, the interface's own dipole and the other properties are unchecked.", "properties": {"barrier for holes": {"bar": "missed, with an error in a change of 0.63 eV, where 0.5 was allowed and predicting no change gives 1.03", "least_change_taken_as_resolved": "0.65 eV"}}, "failed": {"barrier for electrons": "an error in a change of 1.63 eV, against a bar of 0.50 and 1.60 for predicting no change"}}, "known_limit": "Against 12 measured cases on GaN and SiC, ten of this method's conduction edges were within about 0.8 eV, as often high as low. MgO's was about 3 eV too low, and that of an oxide of Al and Ti 1.5 eV too high. So a change in the barrier for electrons between insulators was no better than predicting none.", "caveats": ["By our own rule, a cell is partly crystallised if its cations' strongest Bragg peak is over half a perfect crystal's. Glassy ones have 0.15 to 0.4 of it, and some lie between.", "The hybrid's gaps of these glasses can miss those of real films by about 2 eV either way. Silica's is 9.9 eV against a measured 8.9 (Afanas'ev and Stesmans, 2000), and MgO's barriers on GaN are 2.3 eV for holes and 0.1 for electrons, against a measured 1.2 and 2.8 (Supardan and colleagues, 2019)."], "quench_ps": 13.8, "partly_crystallised": false, "strongest_bragg_peak_of_the_cations": 0.227, "barriers_ev": {"electrons": 4.433, "holes": 1.338}, "r2scan_gap_at_one_k_point_ev": 0.559, "largest_force_left_ev_angstrom": 0.193, "structure_from_learned_potential": {"lattice_angstrom": [[9.228, 5.328, 0.0], [-9.228, 5.328, 0.0], [0.0, 0.0, 46.329]], "sites_fractional": [["Si", 0.0019, 0.5038, 0.5904], ["Si", 0.1657, 0.8273, 0.5899], ["Si", 0.002, 0.0018, 0.5915], ["Si", 0.1657, 0.3351, 0.5914], ["Si", 0.3294, 0.6675, 0.5902], ["Si", 0.3262, 0.1623, 0.592], ["Si", 0.5015, 0.4993, 0.5913], ["Si", 0.6646, 0.8355, 0.5909], ["Si", 0.5009, 0.9992, 0.591], ["Si", 0.665, 0.3357, 0.5908], ["Si", 0.8284, 0.6627, 0.5915], ["Si", 0.8267, 0.1618, 0.591], ["C", 0.1655, 0.6648, 0.5753], ["C", 0.3323, 0.9987, 0.5788], ["C", 0.1652, 0.1681, 0.5777], ["C", 0.3343, 0.501, 0.5788], ["C", 0.4979, 0.8324, 0.5772], ["C", 0.4948, 0.3295, 0.5782], ["C", 0.6653, 0.6682, 0.5781], ["C", 0.8344, 0.9992, 0.5778], ["C", 0.6644, 0.1683, 0.5777], ["C", 0.8331, 0.5001, 0.5775], ["C", 0.9981, 0.8316, 0.5792], ["C", 0.9963, 0.3316, 0.5792], ["Si", 0.1665, 0.6665, 0.5359], ["Si", 0.3336, 0.0, 0.5373], ["Si", 0.1665, 0.1672, 0.537], ["Si", 0.3339, 0.5002, 0.5373], ["Si", 0.4994, 0.833, 0.5368], ["Si", 0.4985, 0.3321, 0.5372], ["Si", 0.6664, 0.6672, 0.5371], ["Si", 0.8338, 0.9998, 0.537], ["Si", 0.6662, 0.1672, 0.5369], ["Si", 0.8335, 0.5001, 0.5369], ["Si", 0.9991, 0.8327, 0.5374], ["Si", 0.9991, 0.3328, 0.5374], ["C", 0.1667, 0.5, 0.5237], ["C", 0.3333, 0.8333, 0.5237], ["C", 0.1667, 1.0, 0.5237], ["C", 0.3333, 0.3333, 0.5237], ["C", 0.5, 0.6667, 0.5237], ["C", 0.5, 0.1667, 0.5237], ["C", 0.6667, 0.5, 0.5237], ["C", 0.8333, 0.8333, 0.5237], ["C", 0.6667, 1.0, 0.5237], ["C", 0.8333, 0.3333, 0.5237], ["C", 0.0, 0.6667, 0.5237], ["C", 0.0, 0.1667, 0.5237], ["Si", 0.1667, 0.5, 0.4828], ["Si", 0.3333, 0.8333, 0.4828], ["Si", 0.1667, 1.0, 0.4828], ["Si", 0.3333, 0.3333, 0.4828], ["Si", 0.5, 0.6667, 0.4828], ["Si", 0.5, 0.1667, 0.4828], ["Si", 0.6667, 0.5, 0.4828], ["Si", 0.8333, 0.8333, 0.4828], ["Si", 0.6667, 1.0, 0.4828], ["Si", 0.8333, 0.3333, 0.4828], ["Si", 0.0, 0.6667, 0.4828], ["Si", 0.0, 0.1667, 0.4828], ["C", 0.1667, 0.6667, 0.4692], ["C", 0.3333, 0.0, 0.4692], ["C", 0.1667, 0.1667, 0.4692], ["C", 0.3333, 0.5, 0.4692], ["C", 0.5, 0.8333, 0.4692], ["C", 0.5, 0.3333, 0.4692], ["C", 0.6667, 0.6667, 0.4692], ["C", 0.8333, 0.0, 0.4692], ["C", 0.6667, 0.1667, 0.4692], ["C", 0.8333, 0.5, 0.4692], ["C", 0.0, 0.8333, 0.4692], ["C", 0.0, 0.3333, 0.4692], ["Si", 0.1667, 0.6667, 0.4285], ["Si", 0.3333, 0.0, 0.4285], ["Si", 0.1667, 0.1667, 0.4285], ["Si", 0.3333, 0.5, 0.4285], ["Si", 0.5, 0.8333, 0.4285], ["Si", 0.5, 0.3333, 0.4285], ["Si", 0.6667, 0.6667, 0.4285], ["Si", 0.8333, 0.0, 0.4285], ["Si", 0.6667, 0.1667, 0.4285], ["Si", 0.8333, 0.5, 0.4285], ["Si", 0.0, 0.8333, 0.4285], ["Si", 0.0, 0.3333, 0.4285], ["C", 1.0, 0.5, 0.415], ["C", 0.1667, 0.8333, 0.415], ["C", 0.0, 0.0, 0.415], ["C", 0.1667, 0.3333, 0.415], ["C", 0.3333, 0.6667, 0.415], ["C", 0.3333, 0.1667, 0.415], ["C", 0.5, 0.5, 0.415], ["C", 0.6667, 0.8333, 0.415], ["C", 0.5, 1.0, 0.415], ["C", 0.6667, 0.3333, 0.415], ["C", 0.8333, 0.6667, 0.415], ["C", 0.8333, 0.1667, 0.415], ["Si", 1.0, 0.5, 0.3741], ["Si", 0.1667, 0.8333, 0.3741], ["Si", 0.0, 0.0, 0.3741], ["Si", 0.1667, 0.3333, 0.3741], ["Si", 0.3333, 0.6667, 0.3741], ["Si", 0.3333, 0.1667, 0.3741], ["Si", 0.5, 0.5, 0.3741], ["Si", 0.6667, 0.8333, 0.3741], ["Si", 0.5, 1.0, 0.3741], ["Si", 0.6667, 0.3333, 0.3741], ["Si", 0.8333, 0.6667, 0.3741], ["Si", 0.8333, 0.1667, 0.3741], ["C", 0.1667, 0.6667, 0.3605], ["C", 0.3333, 0.0, 0.3605], ["C", 0.1667, 0.1667, 0.3605], ["C", 0.3333, 0.5, 0.3605], ["C", 0.5, 0.8333, 0.3605], ["C", 0.5, 0.3333, 0.3605], ["C", 0.6667, 0.6667, 0.3605], ["C", 0.8333, 0.0, 0.3605], ["C", 0.6667, 0.1667, 0.3605], ["C", 0.8333, 0.5, 0.3605], ["C", 0.0, 0.8333, 0.3605], ["C", 0.0, 0.3333, 0.3605], ["H", 0.1667, 0.6667, 0.3374], ["H", 0.3333, 0.0, 0.3374], ["H", 0.1667, 0.1667, 0.3374], ["H", 0.3333, 0.5, 0.3374], ["H", 0.5, 0.8333, 0.3374], ["H", 0.5, 0.3333, 0.3374], ["H", 0.6667, 0.6667, 0.3374], ["H", 0.8333, 0.0, 0.3374], ["H", 0.6667, 0.1667, 0.3374], ["H", 0.8333, 0.5, 0.3374], ["H", 0.0, 0.8333, 0.3374], ["H", 0.0, 0.3333, 0.3374], ["Si", 0.0015, 0.5063, 0.0026], ["Si", 0.1683, 0.8391, 0.0031], ["Si", 0.0034, 0.0034, 0.0024], ["Si", 0.1605, 0.3322, 0.9985], ["Si", 0.3316, 0.6706, 0.9993], ["Si", 0.3319, 0.1687, 0.0002], ["Si", 0.4958, 0.5111, 0.9963], ["Si", 0.6716, 0.8421, 0.9998], ["Si", 0.5041, 0.0064, 0.9995], ["Si", 0.666, 0.338, 0.9999], ["Si", 0.8355, 0.6722, 0.9986], ["Si", 0.8357, 0.1754, 0.0009], ["C", 0.1686, 0.673, 0.0144], ["C", 0.3371, 0.0057, 0.014], ["C", 0.1682, 0.1707, 0.0139], ["C", 0.3284, 0.5013, 0.0123], ["C", 0.5017, 0.8373, 0.0125], ["C", 0.4974, 0.3401, 0.0111], ["C", 0.6673, 0.6715, 0.0118], ["C", 0.8373, 0.0067, 0.0135], ["C", 0.6676, 0.1716, 0.0141], ["C", 0.8326, 0.505, 0.0133], ["C", 0.9995, 0.8355, 0.0148], ["C", 0.0012, 0.3388, 0.0143], ["Si", 0.1674, 0.6677, 0.055], ["Si", 0.3346, 0.0015, 0.0547], ["Si", 0.1675, 0.168, 0.0546], ["Si", 0.3325, 0.4999, 0.0535], ["Si", 0.5004, 0.8338, 0.0539], ["Si", 0.499, 0.3349, 0.0534], ["Si", 0.6663, 0.6671, 0.0535], ["Si", 0.8338, 0.0009, 0.0546], ["Si", 0.6667, 0.1675, 0.0545], ["Si", 0.8328, 0.5008, 0.0543], ["Si", 0.9993, 0.8331, 0.0551], ["Si", 0.0005, 0.3343, 0.0547], ["C", 0.1667, 0.5, 0.0678], ["C", 0.3333, 0.8333, 0.0678], ["C", 0.1667, 1.0, 0.0678], ["C", 0.3333, 0.3333, 0.0678], ["C", 0.5, 0.6667, 0.0678], ["C", 0.5, 0.1667, 0.0678], ["C", 0.6667, 0.5, 0.0678], ["C", 0.8333, 0.8333, 0.0678], ["C", 0.6667, 1.0, 0.0678], ["C", 0.8333, 0.3333, 0.0678], ["C", 0.0, 0.6667, 0.0678], ["C", 0.0, 0.1667, 0.0678], ["Si", 0.1667, 0.5, 0.1087], ["Si", 0.3333, 0.8333, 0.1087], ["Si", 0.1667, 1.0, 0.1087], ["Si", 0.3333, 0.3333, 0.1087], ["Si", 0.5, 0.6667, 0.1087], ["Si", 0.5, 0.1667, 0.1087], ["Si", 0.6667, 0.5, 0.1087], ["Si", 0.8333, 0.8333, 0.1087], ["Si", 0.6667, 1.0, 0.1087], ["Si", 0.8333, 0.3333, 0.1087], ["Si", 0.0, 0.6667, 0.1087], ["Si", 0.0, 0.1667, 0.1087], ["C", 0.1667, 0.6667, 0.1223], ["C", 0.3333, 0.0, 0.1223], ["C", 0.1667, 0.1667, 0.1223], ["C", 0.3333, 0.5, 0.1223], ["C", 0.5, 0.8333, 0.1223], ["C", 0.5, 0.3333, 0.1223], ["C", 0.6667, 0.6667, 0.1223], ["C", 0.8333, 0.0, 0.1223], ["C", 0.6667, 0.1667, 0.1223], ["C", 0.8333, 0.5, 0.1223], ["C", 0.0, 0.8333, 0.1223], ["C", 0.0, 0.3333, 0.1223], ["Si", 0.1667, 0.6667, 0.1631], ["Si", 0.3333, 0.0, 0.1631], ["Si", 0.1667, 0.1667, 0.1631], ["Si", 0.3333, 0.5, 0.1631], ["Si", 0.5, 0.8333, 0.1631], ["Si", 0.5, 0.3333, 0.1631], ["Si", 0.6667, 0.6667, 0.1631], ["Si", 0.8333, 0.0, 0.1631], ["Si", 0.6667, 0.1667, 0.1631], ["Si", 0.8333, 0.5, 0.1631], ["Si", 0.0, 0.8333, 0.1631], ["Si", 0.0, 0.3333, 0.1631], ["C", 1.0, 0.5, 0.1765], ["C", 0.1667, 0.8333, 0.1765], ["C", 0.0, 0.0, 0.1765], ["C", 0.1667, 0.3333, 0.1765], ["C", 0.3333, 0.6667, 0.1765], ["C", 0.3333, 0.1667, 0.1765], ["C", 0.5, 0.5, 0.1765], ["C", 0.6667, 0.8333, 0.1765], ["C", 0.5, 1.0, 0.1765], ["C", 0.6667, 0.3333, 0.1765], ["C", 0.8333, 0.6667, 0.1765], ["C", 0.8333, 0.1667, 0.1765], ["Si", 1.0, 0.5, 0.2174], ["Si", 0.1667, 0.8333, 0.2174], ["Si", 0.0, 0.0, 0.2174], ["Si", 0.1667, 0.3333, 0.2174], ["Si", 0.3333, 0.6667, 0.2174], ["Si", 0.3333, 0.1667, 0.2174], ["Si", 0.5, 0.5, 0.2174], ["Si", 0.6667, 0.8333, 0.2174], ["Si", 0.5, 1.0, 0.2174], ["Si", 0.6667, 0.3333, 0.2174], ["Si", 0.8333, 0.6667, 0.2174], ["Si", 0.8333, 0.1667, 0.2174], ["C", 0.1667, 0.6667, 0.231], ["C", 0.3333, 0.0, 0.231], ["C", 0.1667, 0.1667, 0.231], ["C", 0.3333, 0.5, 0.231], ["C", 0.5, 0.8333, 0.231], ["C", 0.5, 0.3333, 0.231], ["C", 0.6667, 0.6667, 0.231], ["C", 0.8333, 0.0, 0.231], ["C", 0.6667, 0.1667, 0.231], ["C", 0.8333, 0.5, 0.231], ["C", 0.0, 0.8333, 0.231], ["C", 0.0, 0.3333, 0.231], ["H", 0.1667, 0.6667, 0.2541], ["H", 0.3333, 0.0, 0.2541], ["H", 0.1667, 0.1667, 0.2541], ["H", 0.3333, 0.5, 0.2541], ["H", 0.5, 0.8333, 0.2541], ["H", 0.5, 0.3333, 0.2541], ["H", 0.6667, 0.6667, 0.2541], ["H", 0.8333, 0.0, 0.2541], ["H", 0.6667, 0.1667, 0.2541], ["H", 0.8333, 0.5, 0.2541], ["H", 0.0, 0.8333, 0.2541], ["H", 0.0, 0.3333, 0.2541], ["O", 0.0241, 0.0152, 0.6271], ["O", 0.8193, 0.8661, 0.9186], ["O", 0.8002, 0.634, 0.6266], ["P", 0.6642, 0.4963, 0.6416], ["O", 0.056, 0.698, 0.7249], ["O", 0.6608, 0.8592, 0.6261], ["O", 0.0267, 0.1987, 0.7253], ["O", 0.1682, 0.8623, 0.9672], ["O", 0.7586, 0.1017, 0.738], ["O", 0.1958, 0.9165, 0.7664], ["O", 0.283, 0.4734, 0.7911], ["P", 0.1784, 0.2198, 0.7326], ["O", 0.1668, 0.6703, 0.6713], ["O", 0.1764, 0.0844, 0.7242], ["P", 0.4906, 0.2558, 0.7993], ["O", 0.491, 0.5925, 0.8518], ["Hf", 0.0592, 0.5508, 0.7476], ["P", 0.2649, 0.322, 0.7959], ["O", 0.2961, 0.141, 0.6275], ["O", 0.4423, 0.9646, 0.746], ["O", 0.1655, 0.196, 0.666], ["O", 0.6513, 0.5844, 0.7475], ["P", 0.3179, 0.6332, 0.8004], ["O", 0.485, 0.5384, 0.9621], ["O", 0.4716, 0.62, 0.7015], ["P", 0.6598, 0.9954, 0.6413], ["O", 0.1765, 0.3496, 0.6263], ["O", 0.0277, 0.0, 0.9661], ["O", 0.3675, 0.4201, 0.9115], ["P", 0.7034, 0.8928, 0.9312], ["O", 0.0167, 0.5274, 0.9675], ["O", 0.3354, 0.6444, 0.8878], ["P", 0.3518, 0.5752, 0.8606], ["O", 0.0453, 0.6515, 0.9211], ["O", 0.1245, 0.9508, 0.9223], ["P", 0.9045, 0.2333, 0.739], ["O", 0.5509, 0.1776, 0.905], ["O", 0.7127, 0.2373, 0.8544], ["P", 0.7528, 0.7415, 0.7464], ["O", 0.4303, 0.3641, 0.7962], ["Hf", 0.9133, 0.7441, 0.9229], ["O", 0.2229, 0.527, 0.7266], ["P", 0.7986, 0.5484, 0.8799], ["O", 0.1325, 0.4725, 0.9251], ["O", 0.4163, 0.1549, 0.7731], ["O", 0.1673, 0.8031, 0.6247], ["P", 0.3229, 0.5088, 0.7063], ["O", 0.2995, 0.1338, 0.9631], ["O", 0.7928, 0.1291, 0.6254], ["O", 0.3033, 0.6693, 0.6253], ["O", 0.6852, 0.8355, 0.7548], ["O", 0.6509, 0.3432, 0.797], ["Hf", 0.9865, 0.2403, 0.9295], ["O", 0.7566, 0.5338, 0.912], ["O", 0.8392, 0.1856, 0.9659], ["P", 0.2641, 0.3124, 0.8894], ["O", 0.277, 0.6142, 0.834], ["O", 0.1499, 0.9558, 0.6682], ["O", 0.1753, 0.2288, 0.8189], ["O", 0.3029, 0.3504, 0.7167], ["O", 0.9264, 0.3668, 0.7229], ["P", 0.874, 0.3249, 0.8626], ["Hf", 0.036, 0.8622, 0.7339], ["P", 0.0182, 0.5134, 0.9347], ["O", 0.5282, 0.4975, 0.6264], ["O", 0.0301, 0.5334, 0.6254], ["O", 0.661, 0.4908, 0.6725], ["O", 0.925, 0.2585, 0.8847], ["O", 0.1295, 0.3029, 0.9639], ["O", 0.233, 0.4015, 0.8659], ["O", 0.8945, 0.7987, 0.7661], ["Hf", 0.8324, 0.3172, 0.7986], ["O", 0.5158, 0.0216, 0.9643], ["Hf", 0.5948, 0.943, 0.7703], ["O", 0.708, 0.1057, 0.7951], ["Hf", 0.6564, 0.1831, 0.9396], ["O", 0.66, 0.9971, 0.6722], ["O", 0.7506, 0.0505, 0.9222], ["P", 0.1671, 0.6694, 0.6404], ["O", 0.6616, 0.461, 0.862], ["O", 0.8531, 0.6881, 0.9636], ["O", 0.122, 0.2059, 0.9043], ["O", 0.5235, 0.9956, 0.6261], ["Hf", 0.5279, 0.2477, 0.8675], ["P", 0.1258, 0.3191, 0.659], ["O", 0.6655, 0.3615, 0.6259], ["O", 0.5553, 0.7874, 0.9197], ["P", 0.1615, 0.9924, 0.9533], ["O", 0.9773, 0.2797, 0.6645], ["O", 0.4407, 0.1763, 0.8278], ["O", 0.4729, 0.7375, 0.7942], ["O", 0.8991, 0.4797, 0.8737], ["O", 0.8395, 0.8052, 0.717], ["O", 0.8786, 0.3685, 0.9277], ["O", 0.698, 0.8721, 0.9644], ["O", 0.9588, 0.3631, 0.8344], ["O", 0.2064, 0.2467, 0.7655], ["O", 0.8934, 0.7106, 0.8761], ["P", 0.3549, 0.9787, 0.7711], ["P", 0.1585, 0.0659, 0.6487], ["O", 0.2068, 0.6473, 0.7832], ["O", 0.9104, 0.4951, 0.7765], ["O", 0.6616, 0.3324, 0.965], ["O", 0.9663, 0.2853, 0.7697], ["O", 0.3344, 0.2344, 0.8756], ["Hf", 0.3806, 0.5962, 0.9314], ["O", 0.3221, 0.6743, 0.9644], ["O", 0.2479, 0.4539, 0.6745], ["O", 0.4107, 0.9411, 0.7975]]}, "structure_after_r2scan": {"lattice_angstrom": [[9.228, 5.328, 0.0], [-9.228, 5.328, 0.0], [0.0, 0.0, 46.329]], "sites_fractional": [["Si", 0.0026, 0.5035, 0.5908], ["Si", 0.167, 0.8265, 0.5901], ["Si", 0.0013, 0.9995, 0.5908], ["Si", 0.1691, 0.3348, 0.5921], ["Si", 0.3302, 0.6663, 0.5903], ["Si", 0.3256, 0.1611, 0.5923], ["Si", 0.5027, 0.499, 0.5917], ["Si", 0.6656, 0.8349, 0.591], ["Si", 0.5025, 0.9991, 0.5915], ["Si", 0.6659, 0.335, 0.5911], ["Si", 0.8299, 0.6626, 0.5914], ["Si", 0.8295, 0.1623, 0.5914], ["C", 0.1663, 0.6642, 0.5753], ["C", 0.3337, 0.9985, 0.5791], ["C", 0.1655, 0.1673, 0.5777], ["C", 0.3357, 0.5006, 0.5788], ["C", 0.4985, 0.832, 0.5774], ["C", 0.4952, 0.3285, 0.5785], ["C", 0.6663, 0.6679, 0.5781], ["C", 0.8346, 0.9989, 0.5777], ["C", 0.6663, 0.1682, 0.578], ["C", 0.8338, 0.4992, 0.5775], ["C", 0.9993, 0.8304, 0.5788], ["C", 0.9991, 0.3319, 0.5798], ["Si", 0.1665, 0.6662, 0.536], ["Si", 0.3339, 1.0, 0.5375], ["Si", 0.1666, 0.1672, 0.5371], ["Si", 0.3342, 0.5001, 0.5375], ["Si", 0.4994, 0.8328, 0.537], ["Si", 0.4984, 0.3318, 0.5375], ["Si", 0.6665, 0.6672, 0.5373], ["Si", 0.8338, 0.9998, 0.5371], ["Si", 0.6665, 0.1673, 0.5372], ["Si", 0.8337, 0.4999, 0.537], ["Si", 0.9993, 0.8322, 0.5374], ["Si", 0.9996, 0.3327, 0.5377], ["C", 0.1667, 0.5, 0.5237], ["C", 0.3333, 0.8333, 0.5237], ["C", 0.1667, 1.0, 0.5237], ["C", 0.3333, 0.3333, 0.5237], ["C", 0.5, 0.6667, 0.5237], ["C", 0.5, 0.1667, 0.5237], ["C", 0.6667, 0.5, 0.5237], ["C", 0.8333, 0.8333, 0.5237], ["C", 0.6667, 1.0, 0.5237], ["C", 0.8333, 0.3333, 0.5237], ["C", 0.0, 0.6667, 0.5237], ["C", 0.0, 0.1667, 0.5237], ["Si", 0.1667, 0.5, 0.4828], ["Si", 0.3333, 0.8333, 0.4828], ["Si", 0.1667, 1.0, 0.4828], ["Si", 0.3333, 0.3333, 0.4828], ["Si", 0.5, 0.6667, 0.4828], ["Si", 0.5, 0.1667, 0.4828], ["Si", 0.6667, 0.5, 0.4828], ["Si", 0.8333, 0.8333, 0.4828], ["Si", 0.6667, 1.0, 0.4828], ["Si", 0.8333, 0.3333, 0.4828], ["Si", 0.0, 0.6667, 0.4828], ["Si", 0.0, 0.1667, 0.4828], ["C", 0.1667, 0.6667, 0.4692], ["C", 0.3333, 0.0, 0.4692], ["C", 0.1667, 0.1667, 0.4692], ["C", 0.3333, 0.5, 0.4692], ["C", 0.5, 0.8333, 0.4692], ["C", 0.5, 0.3333, 0.4692], ["C", 0.6667, 0.6667, 0.4692], ["C", 0.8333, 0.0, 0.4692], ["C", 0.6667, 0.1667, 0.4692], ["C", 0.8333, 0.5, 0.4692], ["C", 0.0, 0.8333, 0.4692], ["C", 0.0, 0.3333, 0.4692], ["Si", 0.1667, 0.6667, 0.4285], ["Si", 0.3333, 0.0, 0.4285], ["Si", 0.1667, 0.1667, 0.4285], ["Si", 0.3333, 0.5, 0.4285], ["Si", 0.5, 0.8333, 0.4285], ["Si", 0.5, 0.3333, 0.4285], ["Si", 0.6667, 0.6667, 0.4285], ["Si", 0.8333, 0.0, 0.4285], ["Si", 0.6667, 0.1667, 0.4285], ["Si", 0.8333, 0.5, 0.4285], ["Si", 0.0, 0.8333, 0.4285], ["Si", 0.0, 0.3333, 0.4285], ["C", 1.0, 0.5, 0.415], ["C", 0.1667, 0.8333, 0.415], ["C", 0.0, 0.0, 0.415], ["C", 0.1667, 0.3333, 0.415], ["C", 0.3333, 0.6667, 0.415], ["C", 0.3333, 0.1667, 0.415], ["C", 0.5, 0.5, 0.415], ["C", 0.6667, 0.8333, 0.415], ["C", 0.5, 1.0, 0.415], ["C", 0.6667, 0.3333, 0.415], ["C", 0.8333, 0.6667, 0.415], ["C", 0.8333, 0.1667, 0.415], ["Si", 1.0, 0.5, 0.3741], ["Si", 0.1667, 0.8333, 0.3741], ["Si", 0.0, 0.0, 0.3741], ["Si", 0.1667, 0.3333, 0.3741], ["Si", 0.3333, 0.6667, 0.3741], ["Si", 0.3333, 0.1667, 0.3741], ["Si", 0.5, 0.5, 0.3741], ["Si", 0.6667, 0.8333, 0.3741], ["Si", 0.5, 1.0, 0.3741], ["Si", 0.6667, 0.3333, 0.3741], ["Si", 0.8333, 0.6667, 0.3741], ["Si", 0.8333, 0.1667, 0.3741], ["C", 0.1667, 0.6667, 0.3605], ["C", 0.3333, 0.0, 0.3605], ["C", 0.1667, 0.1667, 0.3605], ["C", 0.3333, 0.5, 0.3605], ["C", 0.5, 0.8333, 0.3605], ["C", 0.5, 0.3333, 0.3605], ["C", 0.6667, 0.6667, 0.3605], ["C", 0.8333, 0.0, 0.3605], ["C", 0.6667, 0.1667, 0.3605], ["C", 0.8333, 0.5, 0.3605], ["C", 0.0, 0.8333, 0.3605], ["C", 0.0, 0.3333, 0.3605], ["H", 0.1667, 0.6667, 0.3374], ["H", 0.3333, 0.0, 0.3374], ["H", 0.1667, 0.1667, 0.3374], ["H", 0.3333, 0.5, 0.3374], ["H", 0.5, 0.8333, 0.3374], ["H", 0.5, 0.3333, 0.3374], ["H", 0.6667, 0.6667, 0.3374], ["H", 0.8333, 0.0, 0.3374], ["H", 0.6667, 0.1667, 0.3374], ["H", 0.8333, 0.5, 0.3374], ["H", 0.0, 0.8333, 0.3374], ["H", 0.0, 0.3333, 0.3374], ["Si", 0.0009, 0.5016, 0.0023], ["Si", 0.1669, 0.8345, 0.0032], ["Si", 0.0018, 0.9995, 0.0023], ["Si", 0.1611, 0.3287, 0.9991], ["Si", 0.3311, 0.6657, 0.999], ["Si", 0.3296, 0.1628, 0.9997], ["Si", 0.4958, 0.5064, 0.9966], ["Si", 0.6704, 0.8365, 0.9999], ["Si", 0.5035, 0.0014, 0.9999], ["Si", 0.6653, 0.333, 0.9997], ["Si", 0.8352, 0.6676, 0.9981], ["Si", 0.8354, 0.1705, 0.0014], ["C", 0.1677, 0.6688, 0.0143], ["C", 0.3362, 0.0014, 0.014], ["C", 0.1675, 0.1664, 0.0141], ["C", 0.3289, 0.498, 0.0127], ["C", 0.501, 0.8327, 0.0126], ["C", 0.4964, 0.3351, 0.0108], ["C", 0.6675, 0.6675, 0.0119], ["C", 0.8358, 0.002, 0.0137], ["C", 0.6673, 0.1678, 0.0144], ["C", 0.8322, 0.5008, 0.0131], ["C", 0.9983, 0.832, 0.0147], ["C", 0.0009, 0.3354, 0.0145], ["Si", 0.1673, 0.667, 0.0548], ["Si", 0.3345, 0.0009, 0.0546], ["Si", 0.1675, 0.1672, 0.0545], ["Si", 0.3324, 0.4993, 0.0535], ["Si", 0.5002, 0.8328, 0.0538], ["Si", 0.4985, 0.3337, 0.0532], ["Si", 0.6665, 0.6664, 0.0534], ["Si", 0.8337, 0.0001, 0.0546], ["Si", 0.6668, 0.1669, 0.0545], ["Si", 0.8327, 0.5001, 0.054], ["Si", 0.9988, 0.8323, 0.0549], ["Si", 0.0004, 0.3338, 0.0547], ["C", 0.1667, 0.5, 0.0678], ["C", 0.3333, 0.8333, 0.0678], ["C", 0.1667, 1.0, 0.0678], ["C", 0.3333, 0.3333, 0.0678], ["C", 0.5, 0.6667, 0.0678], ["C", 0.5, 0.1667, 0.0678], ["C", 0.6667, 0.5, 0.0678], ["C", 0.8333, 0.8333, 0.0678], ["C", 0.6667, 1.0, 0.0678], ["C", 0.8333, 0.3333, 0.0678], ["C", 0.0, 0.6667, 0.0678], ["C", 0.0, 0.1667, 0.0678], ["Si", 0.1667, 0.5, 0.1087], ["Si", 0.3333, 0.8333, 0.1087], ["Si", 0.1667, 1.0, 0.1087], ["Si", 0.3333, 0.3333, 0.1087], ["Si", 0.5, 0.6667, 0.1087], ["Si", 0.5, 0.1667, 0.1087], ["Si", 0.6667, 0.5, 0.1087], ["Si", 0.8333, 0.8333, 0.1087], ["Si", 0.6667, 1.0, 0.1087], ["Si", 0.8333, 0.3333, 0.1087], ["Si", 0.0, 0.6667, 0.1087], ["Si", 0.0, 0.1667, 0.1087], ["C", 0.1667, 0.6667, 0.1223], ["C", 0.3333, 0.0, 0.1223], ["C", 0.1667, 0.1667, 0.1223], ["C", 0.3333, 0.5, 0.1223], ["C", 0.5, 0.8333, 0.1223], ["C", 0.5, 0.3333, 0.1223], ["C", 0.6667, 0.6667, 0.1223], ["C", 0.8333, 0.0, 0.1223], ["C", 0.6667, 0.1667, 0.1223], ["C", 0.8333, 0.5, 0.1223], ["C", 0.0, 0.8333, 0.1223], ["C", 0.0, 0.3333, 0.1223], ["Si", 0.1667, 0.6667, 0.1631], ["Si", 0.3333, 0.0, 0.1631], ["Si", 0.1667, 0.1667, 0.1631], ["Si", 0.3333, 0.5, 0.1631], ["Si", 0.5, 0.8333, 0.1631], ["Si", 0.5, 0.3333, 0.1631], ["Si", 0.6667, 0.6667, 0.1631], ["Si", 0.8333, 0.0, 0.1631], ["Si", 0.6667, 0.1667, 0.1631], ["Si", 0.8333, 0.5, 0.1631], ["Si", 0.0, 0.8333, 0.1631], ["Si", 0.0, 0.3333, 0.1631], ["C", 1.0, 0.5, 0.1765], ["C", 0.1667, 0.8333, 0.1765], ["C", 0.0, 0.0, 0.1765], ["C", 0.1667, 0.3333, 0.1765], ["C", 0.3333, 0.6667, 0.1765], ["C", 0.3333, 0.1667, 0.1765], ["C", 0.5, 0.5, 0.1765], ["C", 0.6667, 0.8333, 0.1765], ["C", 0.5, 1.0, 0.1765], ["C", 0.6667, 0.3333, 0.1765], ["C", 0.8333, 0.6667, 0.1765], ["C", 0.8333, 0.1667, 0.1765], ["Si", 1.0, 0.5, 0.2174], ["Si", 0.1667, 0.8333, 0.2174], ["Si", 0.0, 0.0, 0.2174], ["Si", 0.1667, 0.3333, 0.2174], ["Si", 0.3333, 0.6667, 0.2174], ["Si", 0.3333, 0.1667, 0.2174], ["Si", 0.5, 0.5, 0.2174], ["Si", 0.6667, 0.8333, 0.2174], ["Si", 0.5, 1.0, 0.2174], ["Si", 0.6667, 0.3333, 0.2174], ["Si", 0.8333, 0.6667, 0.2174], ["Si", 0.8333, 0.1667, 0.2174], ["C", 0.1667, 0.6667, 0.231], ["C", 0.3333, 0.0, 0.231], ["C", 0.1667, 0.1667, 0.231], ["C", 0.3333, 0.5, 0.231], ["C", 0.5, 0.8333, 0.231], ["C", 0.5, 0.3333, 0.231], ["C", 0.6667, 0.6667, 0.231], ["C", 0.8333, 0.0, 0.231], ["C", 0.6667, 0.1667, 0.231], ["C", 0.8333, 0.5, 0.231], ["C", 0.0, 0.8333, 0.231], ["C", 0.0, 0.3333, 0.231], ["H", 0.1667, 0.6667, 0.2541], ["H", 0.3333, 0.0, 0.2541], ["H", 0.1667, 0.1667, 0.2541], ["H", 0.3333, 0.5, 0.2541], ["H", 0.5, 0.8333, 0.2541], ["H", 0.5, 0.3333, 0.2541], ["H", 0.6667, 0.6667, 0.2541], ["H", 0.8333, 0.0, 0.2541], ["H", 0.6667, 0.1667, 0.2541], ["H", 0.8333, 0.5, 0.2541], ["H", 0.0, 0.8333, 0.2541], ["H", 0.0, 0.3333, 0.2541], ["O", 0.0178, 0.0047, 0.6263], ["O", 0.8041, 0.8357, 0.9185], ["O", 0.8033, 0.6351, 0.6266], ["P", 0.6681, 0.4979, 0.6416], ["O", 0.0273, 0.6109, 0.7256], ["O", 0.6641, 0.8599, 0.6262], ["O", 0.0075, 0.1156, 0.7272], ["O", 0.1635, 0.8539, 0.9676], ["O", 0.7435, 0.0016, 0.7418], ["O", 0.1964, 0.8338, 0.7671], ["O", 0.2495, 0.3803, 0.7971], ["P", 0.1592, 0.1368, 0.7338], ["O", 0.1734, 0.6683, 0.6715], ["O", 0.1575, 0.0005, 0.7265], ["P", 0.4668, 0.1691, 0.8034], ["O", 0.5009, 0.5695, 0.8526], ["Hf", 0.0233, 0.4573, 0.7471], ["P", 0.2341, 0.2293, 0.7985], ["O", 0.2908, 0.1379, 0.6277], ["O", 0.4454, 0.8872, 0.7485], ["O", 0.1404, 0.1737, 0.6659], ["O", 0.647, 0.5236, 0.7665], ["P", 0.2912, 0.5466, 0.7992], ["O", 0.4853, 0.5319, 0.9625], ["O", 0.4642, 0.5442, 0.7171], ["P", 0.6652, 0.9965, 0.6415], ["O", 0.1927, 0.3491, 0.6271], ["O", 0.0231, 0.9944, 0.9659], ["O", 0.3752, 0.4045, 0.9131], ["P", 0.6987, 0.8767, 0.9312], ["O", 0.0159, 0.5166, 0.9672], ["O", 0.3331, 0.6124, 0.8865], ["P", 0.3565, 0.5425, 0.86], ["O", 0.0452, 0.6363, 0.9207], ["O", 0.113, 0.932, 0.9225], ["P", 0.8822, 0.1423, 0.7416], ["O", 0.5497, 0.1455, 0.9056], ["O", 0.717, 0.1989, 0.8569], ["P", 0.7622, 0.6742, 0.7636], ["O", 0.3996, 0.2712, 0.8001], ["Hf", 0.9052, 0.7204, 0.9211], ["O", 0.1912, 0.4355, 0.7281], ["P", 0.7902, 0.513, 0.8796], ["O", 0.1353, 0.4599, 0.9256], ["O", 0.4103, 0.0718, 0.7764], ["O", 0.1718, 0.8023, 0.625], ["P", 0.3147, 0.4369, 0.7122], ["O", 0.2922, 0.1221, 0.9626], ["O", 0.8003, 0.1315, 0.6263], ["O", 0.3035, 0.6645, 0.6254], ["O", 0.7293, 0.7884, 0.7773], ["O", 0.6271, 0.2656, 0.8046], ["Hf", 0.9909, 0.2242, 0.9302], ["O", 0.754, 0.5031, 0.9121], ["O", 0.8399, 0.1753, 0.9665], ["P", 0.2753, 0.2892, 0.8917], ["O", 0.2731, 0.5644, 0.833], ["O", 0.1452, 0.9448, 0.667], ["O", 0.1384, 0.127, 0.8197], ["O", 0.2802, 0.2676, 0.717], ["O", 0.8888, 0.2652, 0.7241], ["P", 0.879, 0.2978, 0.8634], ["Hf", 0.024, 0.7795, 0.7393], ["P", 0.0193, 0.499, 0.9345], ["O", 0.5313, 0.4985, 0.6268], ["O", 0.0301, 0.5343, 0.6257], ["O", 0.6685, 0.496, 0.6726], ["O", 0.9388, 0.2433, 0.8862], ["O", 0.1328, 0.2978, 0.9648], ["O", 0.2449, 0.3668, 0.8659], ["O", 0.9167, 0.7147, 0.7765], ["Hf", 0.812, 0.2436, 0.801], ["O", 0.5169, 0.0134, 0.965], ["Hf", 0.5945, 0.8633, 0.7751], ["O", 0.6888, 0.0334, 0.7989], ["Hf", 0.6602, 0.1719, 0.9404], ["O", 0.6663, 0.9953, 0.6725], ["O", 0.7564, 0.0365, 0.923], ["P", 0.1691, 0.6676, 0.6406], ["O", 0.6525, 0.4161, 0.8628], ["O", 0.8533, 0.6793, 0.9631], ["O", 0.1327, 0.1894, 0.9075], ["O", 0.5292, 0.9982, 0.6266], ["Hf", 0.5248, 0.2009, 0.8674], ["P", 0.1422, 0.3219, 0.6599], ["O", 0.6677, 0.3618, 0.6263], ["O", 0.5467, 0.7795, 0.9207], ["P", 0.1535, 0.9804, 0.953], ["O", 0.0076, 0.3186, 0.6658], ["O", 0.4129, 0.0868, 0.8319], ["O", 0.4419, 0.6387, 0.7888], ["O", 0.8972, 0.451, 0.8734], ["O", 0.8206, 0.7336, 0.7318], ["O", 0.8814, 0.353, 0.9279], ["O", 0.6972, 0.8597, 0.9646], ["O", 0.9572, 0.326, 0.8346], ["O", 0.1909, 0.1698, 0.7664], ["O", 0.8784, 0.6752, 0.8751], ["P", 0.3539, 0.8959, 0.7729], ["P", 0.1502, 0.0543, 0.6481], ["O", 0.1708, 0.549, 0.7829], ["O", 0.8683, 0.4013, 0.7747], ["O", 0.6608, 0.322, 0.965], ["O", 0.9457, 0.2044, 0.7717], ["O", 0.3439, 0.2059, 0.8798], ["Hf", 0.3776, 0.581, 0.9311], ["O", 0.3209, 0.6629, 0.9642], ["O", 0.2809, 0.4288, 0.6773], ["O", 0.4, 0.8529, 0.8]]}, "definitions": "The barrier for holes is the channel's valence edge less the insulator's, and that for electrons is the insulator's conduction edge less the channel's. By our own rule, the glass's valence edge passes over one filled level for every 20 anions, which in oxides usually puts it 0.2 to 0.7 eV under the highest, and with nitrogen can put it further. Its conduction edge passes over up to as many empty levels that are spread over fewer than ten atoms.", "run_times": ["r²SCAN and HSE06 on the channel's crystal (8 atoms): 8 s on 16 vCPUs (Intel Xeon).", "melt, quench and vibrations of the glass with PET-MAD, 6 runs (107 atoms): 994 to 3,502 s each on 4 vCPUs (AMD EPYC, Intel Xeon).", "r²SCAN relaxation of the glass in the DFT code, 6 runs (107 atoms): 301 to 985 s each on 16 vCPUs (AMD EPYC, Intel Xeon).", "levels of the glass in the DFT code, once with HSE06 and twice with dielectric-dependent PBE0, 6 runs (107 atoms): 343 to 1,251 s each on 16 vCPUs (AMD EPYC, Intel Xeon).", "melt and quench of the insulator on the channel with PET-MAD, 10 runs (277 atoms): 511 to 1,901 s each on 16 vCPUs (AMD EPYC, Intel Xeon).", "r²SCAN relaxation of the stack in the DFT code, 10 runs (373 atoms): 292 to 598 s each on 16 vCPUs (Intel Xeon)."]}